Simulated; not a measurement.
{"formula": "LaY2Co9", "space_group": "R-3m", "property": "magnetic moments under pressure", "method": {"name": "r²SCAN, from cells of slightly less and more volume with the shape and atoms relaxed, at 0 K", "program": "dft", "known_error": "In our tests of r²SCAN on three strongly magnetic metals, the net moment's fall with pressure was within 12% of the measured one in two of them, but three times too small in YFe₂, and in 29 crystals whose d ln m/d ln V was 1 or more, another meta-GGA found no magnetic order in half, and typically differed by a factor of two in the rest."}, "notes": ["The remaining notes are on the crystal's structure and ground state.", "r²SCAN puts the magnetic metals Cr, Fe and Co too low in energy beside many of their compounds, so one that has been made can seem unstable, most of all where that element is among its competing phases.", "r²SCAN can give a metal moments that are too large, or that the real one lacks, and can choose the wrong order."], "caution": "Some of these results are doubtful; see the notes after them.", "structure": {"cell": {"a": 5.148, "c": 23.709}, "sites": [["La", "3a", 0, 0, 0], ["Y", "6c", 0, 0, 0.1424], ["Co", "3b", 0, 0, 0.5], ["Co", "6c", 0, 0, 0.3267], ["Co", "18h", 0.1712, 0.8288, 0.2511]], "relaxed_in": "r²SCAN", "starting_structure": "a calculated one from the Alexandria database"}, "values": {"log_moment_slope_with_log_volume": 0.89, "hydrostatic_bulk_modulus_GPa": 115}, "ground_state": {"method": "r²SCAN", "program": "dft", "energy_above_hull_meV_per_atom": 72, "magnetic_order": "ferromagnetic"}, "notes_on_the_results": {"notes": ["With 2% less and more volume (steps of 0.02 in ln V), and the shape and atoms relaxed, in the same magnetic order, the pressure changes by +2.40 and −2.22 GPa, which is a bulk modulus of 115 GPa. Each 1% of volume changes a by 0.36% and c by 0.29%.", "The integral of the spin density's size, which is 1.58 μB per atom, changes by −1.83% when squeezed and by +1.73% when stretched, so d ln m/d ln V is 0.89. The net moment changes by −0.196 and +0.177 μB per formula unit.", "In this method a strain lowers the structure's energy, so it is mechanically unstable, and these results are for it with its symmetry kept."]}, "run_times": {"this_property": ["r²SCAN relaxation in a fixed cell, 5 runs (12 atoms, 500 k-points, spin-polarised): from 16 s (2 steps) to 42 s (3 steps) on 16 vCPUs, summing to 1.9 min."]}}